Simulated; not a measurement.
{"formula": "Na2Ba4Ru2O11", "space_group": "Amm2", "property": "relaxed structure and formation energy", "method": {"name": "r²SCAN", "program": "dft", "known_error": "On oxides and halides in our tests, it missed measured formation enthalpies by 0.07 eV per atom and volumes by 1% on average. Its competing phases and elements may have used any of our builds. Put on one zero, their energies agreed within 0.13 meV per atom in nine of ten, but about one magnetic run in fifty ended in another state."}, "notes": ["A learned potential took the relaxation's first steps, and DFT finished it. No distortion of lower symmetry was looked for, except any that an order of spins or orbitals brings, so the crystal may be unstable against one.", "The hull is built from a list of measured and predicted phases of these elements, in the same method. Most of those were relaxed by a learned potential and then loosely by DFT, which in a few left the potential's cell as it was.", "In our tests the cohesive energies of 22 transition metals missed by 0.4 eV per atom on average, and a compound carries its elements' errors in proportion.", "A label such as Na1 counts that element's sites, in the structure's order.", "The formation energy is relative to bcc Na, bcc Ba, hcp Ru and O₂ molecules.", "Our list of phases has no other structure of this formula, so none was compared.", "Its gap is called direct or indirect in the zone of the magnetic cell, which is twice as large as the crystal's primitive cell and folds its bands.", "The calculation leaves out spin–orbit coupling, which is strong on Ru, and can change or remove the moments, and with them the order and any gap.", "r²SCAN can choose the wrong magnetic order, or give one to a crystal that really has none."], "caution": "Some of these results are doubtful; see the notes after them.", "values": {"formation_energy_eV_per_atom": -2.129, "energy_above_hull_meV_per_atom": 0, "cohesive_energy_eV_per_atom": 4.98, "band_gap_eV": 0.17, "gap_is_direct": true, "least_direct_gap_eV": 0.17, "density_g_per_cm3": 5.58, "volume_Å3_per_atom": 15.26, "magnetic_order": "antiferromagnetic", "kind_of_order_is_decided_in_this_method": true, "net_moment_μB_per_formula_unit": 0.0, "dimensions_of_bonding": 3, "is_polar": true, "nearest_neighbours_Å": {"Ru–O": 1.78, "Na–O": 2.19, "Ba–O": 2.69}, "neighbours": {"Na1": "6 O at 2.19 to 2.38 Å [NaO₆ octahedron]", "Na2": "5 O (1 at 2.22, 2 at 2.33 and 2 at 2.58 Å)", "Ba": "10 O at 2.69 to 3.14 Å", "Ru1": "6 O at 1.87 to 2.00 Å [RuO₆ octahedron]", "Ru2": "5 O (1 at 1.78, 2 at 1.81 and 2 at 1.93 Å) [RuO₅ trigonal bipyramid]", "O1, O2, O4, O5 and O6": "1 Ru at 1.87 to 2.00 Å, 1 Na at 2.19 to 2.38 Å and 4 Ba at 2.77 to 2.99 Å", "O3": "1 Ru at 1.78 Å, 1 Na at 2.22 Å and 4 Ba at 3.14 Å", "O7": "1 Ru at 1.81 Å, 1 Na at 2.58 Å and 2 Ba at 2.69 Å"}, "shortest_distances_of_other_pairs_Å": {"Na–Ba": 3.46, "Ba–Ru": 3.47, "Ba–Ba": 3.83, "Na–Ru": 4.0}, "lowest_mixture_of_other_formulas": [{"formula": "NaBa2RuO6", "space_group": "Fm-3m", "share_of_atoms": 0.474, "formation_energy_eV_per_atom": -2.034, "structure_is_from": "OQMD"}, {"formula": "Na2Ba5Ru3O14", "space_group": "P2_1", "share_of_atoms": 0.253, "formation_energy_eV_per_atom": -2.157, "structure_is_from": "the Materials Project"}, {"formula": "NaBa3RuO6", "space_group": "R-3c", "share_of_atoms": 0.232, "formation_energy_eV_per_atom": -2.359, "structure_is_from": "the Materials Project"}, {"formula": "Na3RuO4", "space_group": "C2/m", "share_of_atoms": 0.042, "formation_energy_eV_per_atom": -1.598, "structure_is_from": "the Materials Project"}], "energy_above_that_mixture_meV_per_atom": -7}, "structure": {"cell": {"a": 8.628, "b": 8.145, "c": 8.251}, "sites": [["Na", "2a", 0, 0, 0], ["Na", "2b", 0.5, 0, 0.4757], ["Ba", "8f", 0.222, 0.2447, 0.2519], ["Ru", "2a", 0, 0, 0.5055], ["Ru", "2b", 0.5, 0, 0.991], ["O", "2a", 0, 0, 0.2719], ["O", "2a", 0, 0, 0.7318], ["O", "2b", 0.5, 0, 0.2069], ["O", "4c", 0.2319, 0, 0.508], ["O", "4c", 0.2761, 0, 0.988], ["O", "4d", 0, 0.2307, 0.4975], ["O", "4e", 0.5, 0.1962, 0.8882]], "relaxed_in": "r²SCAN", "before_relaxation": {"source": "a guess, made by putting other elements into another crystal's structure, and relaxing or resizing it with learned potentials", "space_group": "Amm2", "cell": {"a": 8.538, "b": 8.141, "c": 8.254}, "sites": [["Na", "2a", 0, 0, 0], ["Na", "2b", 0.5, 0, 0.479], ["Ba", "8f", 0.224, 0.2452, 0.2517], ["Ru", "2a", 0, 0, 0.5052], ["Ru", "2b", 0.5, 0, 0.9974], ["O", "2a", 0, 0, 0.2711], ["O", "2a", 0, 0, 0.7336], ["O", "2b", 0.5, 0, 0.213], ["O", "4c", 0.2316, 0, 0.5075], ["O", "4c", 0.2753, 0, 0.9873], ["O", "4d", 0, 0.231, 0.4992], ["O", "4e", 0.5, 0.2028, 0.9035]]}}, "notes_on_the_results": {"notes": ["Through its 6 O, Na1 shares faces with 8 Ba, and corners with 6 Ru. Through its 5 O, Na2 shares faces with 4 Ba, and corners with 4 Ba and 5 Ru. Through its 10 O, Ba shares faces with 3 Na, 5 Ba and 2 Ru, edges with 1 Ba and 2 Ru, and corners with 1 Na and 9 Ba. Through its 6 O, Ru1 shares faces with 8 Ba, and corners with 6 Na. Through its 5 O, Ru2 shares edges with 8 Ba, and corners with 5 Na.", "Without a U, the gap in r²SCAN of a compound with moments on an open d shell can be several times too narrow."]}, "run_times": {"relaxation_and_ground_state": ["The learned potential PET-MAD, first guess at the structure, which DFT may not use (19 atoms): 15 s on 4 vCPUs (AMD EPYC).", "r²SCAN single point, 5 runs (19 atoms): from 28 s (72 k-points, light settings) to 51 s (72 k-points, spin-polarised, light settings) on 4 vCPUs (Intel Xeon), summing to 3.4 min.", "r²SCAN single point, 9 runs (spin-polarised): from 14 s (38 atoms, 36 k-points, light settings) to 1.8 min (38 atoms, 150 k-points) on 16 vCPUs, summing to 5.8 min.", "r²SCAN relaxation (19 atoms, 150 k-points, spin-polarised, 7 steps): 72 s on 16 vCPUs (Intel Xeon).", "r²SCAN single point with band energies, 2 runs (38 atoms, 150 k-points, spin-polarised): 2.8 min (bands at 11 k-points) and 3.2 min (bands at 72 k-points) on 16 vCPUs (Intel Xeon).", "Together these used 3.7 vCPU-hours."]}}